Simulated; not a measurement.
{"subject": "A step of wet etching: the Si–O bond of Si(C(CH₃)₃)(CH₃)₂–OSiH₃, attacked in water by HF, with 3 further water molecules", "context": "The cluster is a free molecule that stands for one site of a silylated oxide or low-k film, with no lattice to hold it. The etchant is met in dilute HF. Clusters and etchants are crossed systematically, so this needn't be a workable etch, and one step's rate isn't a film's etch rate.", "cluster_smiles": "CC(C)(C)[Si:1](C)(C)[O:2][SiH3]", "etchant_smiles": "[FH:3]", "numbered_atoms": "1 is the centre, 2 leaves it, and 3 or an atom like it attacks. Protons on N, O, S and halogens are free to move, so the names are of the starting forms.", "total_charge": 0, "method": {"search": "A learned potential (OrbMol-v2), with a correction for the solvent that we fitted to DFT, searched at random for the complexes, intermediates and saddles, with protons passing directly or by way of the other molecules. It kept only paths on which the named etchant breaks the named bond, though a water may bind the centre too, and which leave the cluster's other bonds whole. So an attack by another of the molecules, on another bond or on a capping group may be faster. Most of that search ran on a quicker network that we taught to copy the potential, which then refined the lowest. All structures are closed shells, so no path by way of radicals, or of the solid's own electrons and holes, was searched.", "structures_and_vibrations": "B3LYP-D4 in PySCF, in a C-PCM continuum of water with SMD's radii (but at least 2 Å for metals), then converged the lowest candidates, followed each saddle downhill to both its ends by relaxations in short steps, and gave the vibrations, by differences of its forces. Its basis is def2-SVP on H to F, and def2-TZVP on heavier atoms without the main groups' f functions, with diffuse functions on N, chalcogens and halogens. Every structure, vibration and energy here is from DFT or beyond. ", "energies": "Final energies are single points by PySCF, in the def2-TZVPD basis with density fitting, in SMD's continuum of water at 25 °C, with SMD18's radii for Br and I and at least 2 Å for each metal. Elements past Kr have def2's scalar-relativistic core potentials, and there is no other relativity, no spin–orbit coupling and no counterpoise correction. The second continuum is C-PCM, with 1.2 times the van der Waals radii (1.32 Å for H, and at least 2.4 Å for metals) and no surface tensions. The values in a vacuum are on the same structures. There most ions with two or more negative charges don't bind their last electrons, which only the basis holds in. CCSD(T) is a composite estimate of its basis limit in a vacuum, with ωB97M-V's solvation energy added: Hartree–Fock in quadruple zeta, MP2's correlation extrapolated from triple and quadruple zeta (both by PySCF), and Psi4's DLPNO-CCSD(T) less its local MP2 in triple zeta, with its normal cut-offs, but for a tight one on pairs and looser ones on triples. The bases are jun-cc-pV(n+d)Z for H, B to F and Al to Cl, cc-pwCVnZ for the d block, and aug-cc-pwCVnZ less its highest diffuse shell for the heavier p block, with core potentials from Cu on. The d block's outer cores and the heavier p block's d shells are correlated, and other cores are frozen. On 14 small reactions of ours, the local approximation was 0.014 eV (0.6% of their mean size) from canonical CCSD(T) on average, and at most 0.04 eV (3%), and bound every complex a little too weakly.", "charges_and_bond_orders": "Charges, Wiberg's bond orders (both in intrinsic atomic orbitals) and frontier levels are ωB97M-V's in SMD. Atoms are numbered by their lines in that point's own structure, and angles are in degrees.", "free_energies": "A free energy adds to each method's energy the zero-point and thermal terms of a rigid rotor and harmonic oscillator, with Grimme's free-rotor entropy for soft modes, at 1 mol/L. Each state is the lowest arrangement that was found for it, with no symmetry number or entropy of conformers, so values are for one bond. Changes of conformer and of hydrogen bonds, the moves of protons away from an intermediate's centre or within the reactants' and products' complexes, and a metal's uptake of water are all taken to be fast.", "barriers_and_rates": "The barrier is the largest rise in free energy along the path, from the separate reactants, their complex, or any intermediate that is reached before that rise's top. B3LYP-D4, with estimated thermal terms, judges which minima off the path are so reached. But where such a minimum seemed deep enough to raise the barrier, and its way in lay within about 30 kJ/mol of that top, ωB97M-V at 25 °C settles it for all methods. Every method's barrier is along the path that is lowest by ωB97M-V, which needn't be its own lowest. Rates are Eyring's, with no tunnelling or recrossing. The continuum is that of pure water at 25 °C at every temperature, which is a rough stand-in for a hot or concentrated bath, and its own entropy is counted in the energy. Bringing molecules together costs a gas's entropy here, so a barrier from the separate reactants probably grows too fast with temperature, by roughly 15 kJ/mol in 100 K, and these rates give no reliable activation energy."}, "known_errors": "These calculations missed their check against measurements, in every method. On 31 measured rates of molecules in water, ωB97M-V's barriers are 13 kJ/mol (17%) off on average, which is over a hundredfold in rate. It orders 49 of 53 clearly different pairs of molecules' rates rightly, but its differences are about as far off as the measured ones are large. Against 19 etch rates of Si, Ge and their compounds, each taken as one site's barrier, it's 27 kJ/mol (30%) off, and orders only 16 of 21 clear pairs rightly, so it doesn't predict selectivities. Its 22 activation energies are 30 kJ/mol (51%) too low on average. No molecule tested an oxidation, fluoride's attack on Si, or any bond of Si or Ge but Si–O, and nothing tested HfO₂, ZrO₂, a low-k film or any III–V compound but AlN. For Si–O bonds, ωB97M-V's barriers are 13 kJ/mol (19%) too high on average for four methylsiloxanes with H₃O⁺ and OH⁻, but 30 (30%) too low against six etch rates of silica. In our own tests, three new searches in place of the one, with an earlier and less thorough way of following them up, moved 102 barriers by 4 kJ/mol (6%) on average, 13 of them by over 10, and by at most 26. Converging and vibrating the structures again in a triple-zeta basis on every atom moved 21 smaller cases' barriers by 1.2 kJ/mol (1.4%) on average, and by at most 4. The forces leave out the grid's response. Adding it, on a finer grid, moved 34 structures' free energies by 0.3 kJ/mol on average (0.4% of a typical barrier), and by at most 3.", "separate_reactants": {"about": "The zero of every level is the cluster alone at 1 mol/L, and the etchant together with its waters at 1 mol/L, each in the continuum.", "cluster": {"centre": "Si5", "centre's_charge": 1.55, "centre's_neighbours": [{"atoms": "Si5–O8", "group": "O(Si), which leaves", "length_ang": 1.67, "bond_order": 0.71, "charge": -1.0, "hydrogen_bonds_accepted": 0}, {"atoms": "Si5–C2", "group": "C(C)(C)(C)", "length_ang": 1.896, "bond_order": 0.76, "charge": -0.34, "angle_from_the_leaving_atom": 108}, {"atoms": "Si5–C6", "group": "CH₃", "length_ang": 1.864, "bond_order": 0.84, "charge": -0.9, "angle_from_the_leaving_atom": 106}, {"atoms": "Si5–C7", "group": "CH₃", "length_ang": 1.866, "bond_order": 0.83, "charge": -0.91, "angle_from_the_leaving_atom": 108}], "highest_filled_eV": -9.351, "lowest_empty_eV": 0.947}, "etchant_with_its_waters": {"molecules": "HF + 3 H₂O", "highest_filled_eV": -11.694}}, "mechanism": "direct: no adduct of the new group was found to lie on the path", "lowest_path_found": [{"point": "the reactants' complex", "molecules": "Si₂C₆H₁₈O + HF + 3 H₂O", "free_energy_at_25_C_kJ_per_mol": {"ωB97M-V": 25.5, "PBE0-D3(BJ)": 23.0, "r²SCAN-D4": 22.7, "LC-ωPBE-D3(BJ)": 25.0, "ωB97M-V in C-PCM": 31.8}, "energy_without_thermal_terms_by_ωB97M-V_kJ_per_mol": -28.0, "centre": "Si5", "centre's_charge": 1.53, "centre's_neighbours": [{"atoms": "Si5–O8", "group": "O(Si), which leaves", "length_ang": 1.691, "bond_order": 0.68, "charge": -0.98, "hydrogen_bonds_accepted": 1}, {"atoms": "Si5–C2", "group": "C(C)(C)(C)", "length_ang": 1.892, "bond_order": 0.77, "charge": -0.33, "angle_from_the_leaving_atom": 107}, {"atoms": "Si5–C6", "group": "CH₃", "length_ang": 1.865, "bond_order": 0.85, "charge": -0.9, "angle_from_the_leaving_atom": 108}, {"atoms": "Si5–C7", "group": "CH₃", "length_ang": 1.861, "bond_order": 0.85, "charge": -0.89, "angle_from_the_leaving_atom": 106}]}, {"point": "saddle 1", "what": "Between the two ends of its descents, Si5–F10 forms, Si5–O8 breaks, H33 moves from O11 to O12, H35 moves from O13 to O8, H36 moves from O12 to O13 and H37 moves from F10 to O11.", "unstable_mode_per_cm": "549i", "that_mode_mostly_changes": ["O13–H36", "O12–H36"], "free_energy_at_25_C_kJ_per_mol": {"ωB97M-V": 118.4, "PBE0-D3(BJ)": 123.9, "r²SCAN-D4": 112.4, "LC-ωPBE-D3(BJ)": 124.2, "ωB97M-V in C-PCM": 132.3}, "energy_without_thermal_terms_by_ωB97M-V_kJ_per_mol": 58.2, "centre": "Si5", "centre's_charge": 1.49, "centre's_neighbours": [{"atoms": "Si5–O8", "group": "O(Si), which leaves", "length_ang": 1.924, "bond_order": 0.42, "charge": -1.0, "hydrogen_bonds_accepted": 1}, {"atoms": "Si5–C2", "group": "C(C)(C)(C)", "length_ang": 1.927, "bond_order": 0.77, "charge": -0.31, "angle_from_the_leaving_atom": 98}, {"atoms": "Si5–C6", "group": "CH₃", "length_ang": 1.896, "bond_order": 0.83, "charge": -0.86, "angle_from_the_leaving_atom": 88}, {"atoms": "Si5–C7", "group": "CH₃", "length_ang": 1.895, "bond_order": 0.83, "charge": -0.87, "angle_from_the_leaving_atom": 89}, {"atoms": "Si5–F10", "group": "F", "length_ang": 1.883, "bond_order": 0.36, "charge": -0.65, "hydrogen_bonds_accepted": 1, "angle_from_the_leaving_atom": 166}], "other_changing_bonds": [{"atoms": "O8–H35", "length_ang": 1.566, "bond_order": 0.17}, {"atoms": "O12–H33", "length_ang": 1.02, "bond_order": 0.67}, {"atoms": "O12–H36", "length_ang": 1.193, "bond_order": 0.43}, {"atoms": "O13–H35", "length_ang": 1.026, "bond_order": 0.67}, {"atoms": "O13–H36", "length_ang": 1.226, "bond_order": 0.4}]}, {"point": "the products' complex", "molecules": "SiC₆H₁₅F + SiH₄O + 3 H₂O", "free_energy_at_25_C_kJ_per_mol": {"ωB97M-V": 11.5, "PBE0-D3(BJ)": 13.8, "r²SCAN-D4": 11.0, "LC-ωPBE-D3(BJ)": 17.2, "ωB97M-V in C-PCM": 19.8}, "energy_without_thermal_terms_by_ωB97M-V_kJ_per_mol": -40.4, "centre": "Si5", "centre's_charge": 1.61, "centre's_neighbours": [{"atoms": "Si5–O8", "group": "OH(Si), which leaves", "length_ang": 5.061, "bond_order": 0, "charge": -0.91, "hydrogen_bonds_accepted": 1}, {"atoms": "Si5–C2", "group": "C(C)(C)(C)", "length_ang": 1.888, "bond_order": 0.78, "charge": -0.34}, {"atoms": "Si5–C6", "group": "CH₃", "length_ang": 1.857, "bond_order": 0.85, "charge": -0.91}, {"atoms": "Si5–C7", "group": "CH₃", "length_ang": 1.857, "bond_order": 0.85, "charge": -0.91}, {"atoms": "Si5–F10", "group": "F", "length_ang": 1.663, "bond_order": 0.59, "charge": -0.58, "hydrogen_bonds_accepted": 1}]}], "barrier": {"at_25_C_kJ_per_mol": {"ωB97M-V": 118.4, "PBE0-D3(BJ)": 123.9, "r²SCAN-D4": 112.4, "LC-ωPBE-D3(BJ)": 124.2, "ωB97M-V in C-PCM": 132.3}, "range_over_the_methods_kJ_per_mol": 19.9, "that_range_as_percent_of_ωB97M-V's_barrier": 17, "by_ωB97M-V_it_runs": "from the separate reactants to saddle 1", "its_parts_by_ωB97M-V_kJ_per_mol": {"energy_in_a_vacuum": 87.3, "the_continuum": -29.1, "zero_point_energy": 3.5, "thermal_enthalpy": -3.0, "minus_T_times_entropy": 59.7}, "the_same_rise_by_the_structures'_B3LYP-D4_kJ_per_mol": 136.1}, "rates": [{"celsius": 25, "barrier_by_ωB97M-V_kJ_per_mol": 118.4, "log10_of_the_rate_per_second_with_1_mol_per_L_of_etchant": {"ωB97M-V": -7.9, "PBE0-D3(BJ)": -8.9, "r²SCAN-D4": -6.9, "LC-ωPBE-D3(BJ)": -9.0, "ωB97M-V in C-PCM": -10.4}, "log10_of_the_dilute_rate_constant_from_the_separate_reactants_by_ωB97M-V_L_per_mol_s": -7.9}, {"celsius": 80, "barrier_by_ωB97M-V_kJ_per_mol": 129.5, "log10_of_the_rate_per_second_with_1_mol_per_L_of_etchant": {"ωB97M-V": -6.3, "PBE0-D3(BJ)": -7.1, "r²SCAN-D4": -5.4, "LC-ωPBE-D3(BJ)": -7.1, "ωB97M-V in C-PCM": -8.3}}], "net_reaction": {"about": "That bond's reaction with the neutral reagent, between separate molecules in the continuum with no explicit water, each at 1 mol/L but for water, which is pure. Against eight measured equilibria, ωB97M-V's net reactions are 28 kJ/mol (109%) too favourable for the four in which HF replaces a borate's OH, and 6 (47%) off on average for the rest. Against the NBS tables (Wagman et al., J. Phys. Chem. Ref. Data 11, Suppl. 2, 1982), ωB97M-V in SMD hydrates a lone HF 14 kJ/mol (43%) too weakly, and a water 4 kJ/mol (16%) too strongly, which by itself makes the side with HF too high.", "smiles": "CC(C)(C)[Si](C)(C)O[SiH3] + F >> CC(C)(C)[Si](C)(C)F + O[SiH3]", "free_energy_at_25_C_kJ_per_mol": {"ωB97M-V": -36.7, "PBE0-D3(BJ)": -34.2, "r²SCAN-D4": -39.7, "LC-ωPBE-D3(BJ)": -32.7, "CCSD(T)": -34.8, "ωB97M-V in C-PCM": -33.5}, "energy_without_thermal_terms_by_ωB97M-V_kJ_per_mol": -28.0}, "other_saddles_or_held_points": {"about": "These are the structures' own B3LYP-D4 energies, with no thermal terms, above the reactants' complex. None is on the paths above.", "list": [{"between": ["the products' complex", "an adduct"], "is_a_saddle": true, "energy_kJ_per_mol": 103.3, "changing_bonds_ang": ["Si–O 1.92", "O–H 1.57", "O–H 1.19", "O–H 1.02", "O–H 1.23"]}, {"between": ["the reactants' complex", "an adduct"], "is_a_saddle": true, "energy_kJ_per_mol": 119.3, "changing_bonds_ang": ["Si–F 2.00", "F–H 1.50", "O–H 1.15", "O–H 1.29", "O–H 1.02"]}]}, "starts_in_the_search": 10508, "series": ["Si(CH₃)₂R–OSiH₃, in which what changes is the group R on the centre", "Si(C(CH₃)₃)(CH₃)₂–OSiH₃ with each etchant"], "structures_ang": {"the separate cluster": ["C 1.562 0.671 -1.296", "C 0.723 -0.469 -0.688", "C 1.554 -1.193 0.389", "C 0.338 -1.471 -1.793", "Si -0.854 0.246 0.084", "C -1.933 1.071 -1.192", "C -1.810 -1.057 1.018", "O -0.410 1.438 1.165", "Si 0.315 1.786 2.587", "H 1.009 1.217 -2.077", "H 1.873 1.401 -0.532", "H 2.480 0.265 -1.761", "H 1.006 -2.042 0.830", "H 2.486 -1.592 -0.051", "H 1.847 -0.519 1.211", "H -0.228 -0.988 -2.606", "H -0.276 -2.300 -1.402", "H 1.246 -1.915 -2.241", "H -2.323 0.333 -1.911", "H -1.379 1.838 -1.755", "H -2.795 1.558 -0.705", "H -2.095 -1.886 0.350", "H -1.218 -1.476 1.847", "H -2.733 -0.627 1.439", "H -0.334 2.983 3.178", "H 0.195 0.650 3.537", "H 1.756 2.078 2.376"], "the reactants' complex": ["C 2.370 0.021 0.985", "C 1.481 -0.544 -0.139", "C 2.276 -1.588 -0.949", "C 1.046 0.606 -1.068", "Si -0.043 -1.380 0.609", "C 0.421 -2.754 1.782", "C -1.227 -1.984 -0.693", "O -0.875 -0.208 1.499", "Si -1.067 0.165 3.098", "F -1.324 3.687 0.114", "O -2.210 1.295 -2.672", "O -2.411 1.557 0.006", "O -0.592 3.532 -2.555", "H 1.842 0.785 1.578", "H 3.268 0.501 0.555", "H 2.713 -0.765 1.676", "H 1.677 -2.015 -1.770", "H 2.625 -2.420 -0.317", "H 3.169 -1.119 -1.401", "H 0.425 0.247 -1.904", "H 1.934 1.101 -1.503", "H 0.471 1.373 -0.528", "H -0.479 -3.193 2.241", "H 0.949 -3.556 1.241", "H 1.083 -2.401 2.589", "H -1.569 -1.164 -1.341", "H -0.748 -2.745 -1.329", "H -2.112 -2.443 -0.222", "H 0.249 0.253 3.776", "H -1.755 1.475 3.164", "H -1.891 -0.867 3.772", "H -1.795 2.756 0.101", "H -1.585 2.058 -2.745", "H -1.692 0.521 -2.941", "H -2.367 1.331 -0.963", "H -1.863 0.886 0.475", "H -0.742 3.689 -1.599", "H 0.349 3.308 -2.624"], "saddle 1": ["C -0.262 -1.746 2.258", "C 0.081 -1.923 0.765", "C -1.049 -2.703 0.066", "C 1.359 -2.779 0.687", "Si 0.305 -0.197 -0.063", "C -0.339 -0.010 -1.836", "C 1.239 1.036 1.031", "O -1.342 0.597 0.535", "Si -2.944 0.323 0.618", "F 1.981 -0.561 -0.841", "O 2.633 1.628 -2.123", "O 0.843 3.468 -1.705", "O -0.963 3.067 -0.149", "H 0.546 -1.226 2.799", "H -1.188 -1.175 2.416", "H -0.395 -2.733 2.737", "H -0.820 -2.884 -0.996", "H -2.019 -2.184 0.107", "H -1.193 -3.687 0.548", "H 1.643 -3.008 -0.350", "H 2.217 -2.282 1.167", "H 1.196 -3.740 1.210", "H -1.401 -0.283 -1.905", "H -0.258 1.041 -2.158", "H 0.228 -0.622 -2.553", "H 1.568 1.917 0.458", "H 0.637 1.390 1.879", "H 2.148 0.555 1.425", "H -3.497 -0.306 -0.615", "H -3.644 1.625 0.804", "H -3.319 -0.552 1.762", "H 0.453 3.642 -2.578", "H 1.523 2.718 -1.831", "H 3.495 1.926 -1.795", "H -1.098 2.093 0.141", "H -0.033 3.224 -0.932", "H 2.445 0.777 -1.642", "H -0.779 3.574 0.659"], "the products' complex": ["C 0.537 1.622 2.463", "C 0.274 1.159 1.016", "C 0.791 2.227 0.031", "C 1.002 -0.176 0.763", "Si -1.585 0.925 0.781", "C -2.276 -0.495 1.757", "C -2.558 2.488 1.027", "O 0.306 -2.782 -2.098", "Si -0.711 -3.479 -0.994", "F -1.795 0.520 -0.818", "O -0.098 -0.306 -2.922", "O 2.552 0.360 -2.561", "O 2.988 -2.217 -1.660", "H 0.177 0.888 3.202", "H 1.622 1.750 2.626", "H 0.053 2.588 2.681", "H 0.599 1.946 -1.016", "H 1.883 2.350 0.148", "H 0.325 3.209 0.209", "H 2.094 -0.036 0.857", "H 0.702 -0.949 1.487", "H 0.805 -0.566 -0.246", "H -2.170 -0.297 2.836", "H -1.752 -1.436 1.531", "H -3.348 -0.631 1.540", "H -2.488 2.816 2.077", "H -2.185 3.303 0.388", "H -3.623 2.321 0.794", "H -0.830 -4.919 -1.330", "H -2.046 -2.834 -1.045", "H -0.164 -3.356 0.380", "H -0.631 0.108 -2.219", "H 0.105 -1.851 -2.420", "H 0.820 0.042 -2.798", "H 2.625 0.972 -1.812", "H 2.797 -0.524 -2.192", "H 2.052 -2.513 -1.759", "H 3.150 -2.226 -0.704"]}, "run_times": ["search by a learned potential (OrbMol-v2) plus a model of solvation (38 atoms): 1,157 s on 32 vCPUs (AMD EPYC).", "convergence of saddles, with the descents to their ends, by B3LYP-D4 in C-PCM water, in PySCF, 3 runs (38 atoms): 1,079 to 1,867 s each on 16 vCPUs (AMD EPYC).", "relaxation of the lowest candidates by B3LYP-D4 in C-PCM water, in PySCF, 2 runs (38 atoms): 651 to 744 s each on 16 vCPUs (Intel Xeon).", "vibrations by B3LYP-D4 in C-PCM water, in PySCF, 3 runs (38 atoms): 988 to 1,203 s each on 32 vCPUs (AMD EPYC).", "def2-TZVPD single points in PySCF, in four functionals in SMD water, and in ωB97M-V also in C-PCM and a vacuum, 6 runs (38 atoms): 1,044 to 1,224 s each on 8 vCPUs (AMD EPYC, Intel Xeon).", "search by a learned potential (OrbMol-v2) plus a model of solvation, 3 runs (11 to 27 atoms): 37 to 463 s each on 16 vCPUs (AMD EPYC, Intel Xeon).", "relaxation of the lowest candidates by B3LYP-D4 in C-PCM water, in PySCF (27 atoms): 249 s on 8 vCPUs (AMD EPYC).", "vibrations by B3LYP-D4 in C-PCM water, in PySCF, 2 runs (23 to 27 atoms): 352 to 743 s each on 16 vCPUs (AMD EPYC).", "relaxation of the lowest candidates by B3LYP-D4 in C-PCM water, in PySCF, 4 runs (2 to 23 atoms): 12 to 117 s each on 4 vCPUs (AMD EPYC).", "vibrations by B3LYP-D4 in C-PCM water, in PySCF, 3 runs (2 to 11 atoms): 7 to 113 s each on 4 vCPUs (AMD EPYC).", "search by a learned potential (OrbMol-v2) plus a model of solvation, 2 runs (2 to 6 atoms): 11 to 18 s each on 4 vCPUs (AMD EPYC).", "def2-TZVPD single points in PySCF, in four functionals in SMD water, and in ωB97M-V also in C-PCM and a vacuum, 5 runs (2 to 27 atoms): 11 to 646 s each on 4 vCPUs (AMD EPYC)."]}